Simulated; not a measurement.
{"formula": "Sc3FeRu4", "space_group": "P4/mmm", "property": "altermagnetism and spin splitting", "method": {"name": "r²SCAN", "program": "dft", "known_error": "Its classing of a given order agreed with a second analysis for all 137 antiferromagnets in our tests, so it is as sure as the calculated order and structure."}, "notes": ["In the calculated order, spins are opposed in half of the Fe–Fe pairs at 3.14 Å and in half at 4.44 Å. The real crystal's pattern can be another.", "The remaining notes are on the crystal's structure and ground state.", "r²SCAN puts the magnetic metals Cr, Fe and Co too low in energy beside many of their compounds, so one that has been made can seem unstable, most of all where that element is among its competing phases.", "A non-collinear magnetic order, of which none was calculated, may be lower.", "r²SCAN can give a metal moments that are too large, or that the real one lacks, and can choose the wrong order."], "caution": "The crystal's structure or ground state is in some doubt; see the notes after the results.", "values": {"is_altermagnet": false, "largest_spin_moment_within_a_sphere_μB": 3.25}, "structure": {"cell": {"a": 3.141, "c": 12.55}, "sites": [["Sc", "1a", 0, 0, 0], ["Sc", "2g", 0, 0, 0.256], ["Fe", "1b", 0, 0, 0.5], ["Ru", "2h", 0.5, 0.5, 0.1291], ["Ru", "2h", 0.5, 0.5, 0.3898]], "relaxed_in": "r²SCAN", "starting_structure": "a calculated one from the Alexandria database"}, "ground_state": {"method": "r²SCAN", "program": "dft", "energy_above_hull_meV_per_atom": 53, "magnetic_order": "antiferromagnetic"}, "notes_on_the_results": {"notes": ["It isn't an altermagnet, since a translation takes one spin's atoms to the other's, which makes the two spins' bands the same at every k-point. None of the orders that were searched is one.", "The remaining notes are on the crystal's structure and ground state.", "In its magnetic order, a distortion shifts atoms by up to 0.03 Å, which is averaged out in the structure that is given."]}}